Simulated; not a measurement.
{"formula": "CuGaTeSe", "space_group": "R3m", "property": "lattice thermal conductivity", "of": {"temperature_K": 300}, "method": {"name": "the phonons' Boltzmann equation with three-phonon, four-phonon and isotope scattering but none by electrons, and wave-like tunnelling between branches, on forces from r²SCAN+rVV10", "program": "The DFT code, phono3py 4.13 and FourPhonon 1.3, with our own scripts for the force constants", "known_error": "In our test on six metals, against the lattice's part in published calculations that have the electrons' scattering, three came within 15% and three were about 2 to 4 times too high, and four carbides and nitrides that we checked for their high values were 4 to 9 times too high."}, "notes": ["Te and Se are ordered here on sites with like surroundings, over which a real sample may mix them at random. The conductivity is the ordered model's. Scattering by disorder is left out, so the disordered alloy's may be several times lower, above all where it mixes unlike masses.", "The conductivity is a mean over directions, for the perfect lattice as it is at 0 K, whether or not that survives to this temperature.", "The force constants were fitted to the forces in 150 randomly displaced supercells, without the long-range forces of Born charges, which need a gap.", "The strongest bonds set the cubic forces' share, which says little of a loosely held atom.", "The carriers' medians are weighted by the heat that each mode carries, and that of the free path needn't be the product of the other two. These medians follow whichever modes still carry the heat, so more scattering can raise them.", "Branches are counted from the lowest at each wavevector.", "The phonons' mesh has 3,249 wavevectors, and a listed mode's share of the heat is that of all its equivalent wavevectors together. The modes nearest Γ also stand for the longer waves that the mesh misses, so their shares, and those of the lowest frequencies, depend on the mesh.", "Tunnelling between branches is in the conductivity, and is left out of the shares of the heat and of the medians.", "The grains' walls are taken to scatter every phonon. The values by axis within one grain include tunnelling.", "The heat capacity and the diffusivity too are the vibrations' alone.", "The supercells' electrons are smeared by 0.2 eV, which weakens any anomaly that comes from the Fermi surface.", "Wavevectors q are in the reciprocal axes of the conventional cell.", "The values leave out spin–orbit coupling.", "The remaining notes are on the crystal's structure and ground state.", "r²SCAN+rVV10 puts Cu's and Ag's filled d levels too high, so such a compound's gap is typically 0.6 to 1.1 eV too narrow, and can close."], "values": {"conductivity_W_per_m_K": 6.6, "conductivity_by_axis_W_per_m_K": {"a": 6.4, "b": 6.4, "c": 6.9}, "isotopically_pure_conductivity_W_per_m_K": 6.7, "conductivity_in_100_nm_grains_W_per_m_K": 3.9, "conductivity_by_axis_within_one_100_nm_grain_W_per_m_K": {"a": 4.1, "b": 4.1, "c": 3.5}, "frequency_below_which_heat_is_carried_in_100_nm_grains_cm-1": {"50%": 53, "90%": 94}, "percent_of_heat_by_the_lowest_three_branches_in_100_nm_grains": 66, "lattice_thermal_diffusivity_mm2_per_s": 4.1, "isochoric_heat_capacity_MJ_per_m3_K": 1.61, "heat_carriers": {"median_free_path_nm": 38, "median_speed_km_per_s": 1.9, "median_lifetime_ps": 22, "percent_of_heat_capacity_that_carries_half_the_heat": 2.1}, "frequency_below_which_heat_is_carried_cm-1": {"50%": 40, "90%": 78}, "percent_of_heat_by_frequency_cm-1": {"0 to 20": 25, "20 to 40": 24, "40 to 60": 28, "60 to 80": 13, "80 to 100": 4, "100 to 120": 2, "over 120": 3}, "percent_of_heat_by_branch": {"1": 26, "2": 34, "3": 16, "4": 8, "5": 13, "6": 2, "7 to 12": 1}, "modes_that_carry_the_most_heat": [{"branch": 2, "at": "q = (1/19, 0, 0)", "equivalent_wavevectors": 6, "frequency_cm-1": 9, "speed_km_per_s": 2.1, "lifetime_ps": 790, "percent_of_heat": 7.2}, {"branch": 3, "at": "q = (1/19, 0, 1/3)", "equivalent_wavevectors": 6, "frequency_cm-1": 29, "speed_km_per_s": 3.9, "lifetime_ps": 92, "percent_of_heat": 2.8}, {"branch": 3, "at": "q = (1/19, 0, 0)", "equivalent_wavevectors": 6, "frequency_cm-1": 19, "speed_km_per_s": 3.9, "lifetime_ps": 90, "percent_of_heat": 2.7}, {"branch": 1, "at": "q = (1/19, 0, 0)", "equivalent_wavevectors": 6, "frequency_cm-1": 8, "speed_km_per_s": 1.9, "lifetime_ps": 340, "percent_of_heat": 2.5}, {"branch": 2, "at": "q = (0, 0, 1/3)", "equivalent_wavevectors": 2, "frequency_cm-1": 11, "speed_km_per_s": 1.8, "lifetime_ps": 660, "percent_of_heat": 2.0}, {"branch": 1, "at": "q = (0, 0, 1/3)", "equivalent_wavevectors": 2, "frequency_cm-1": 11, "speed_km_per_s": 1.8, "lifetime_ps": 660, "percent_of_heat": 2.0}, {"branch": 3, "at": "q = (0, 1/19, 1/3)", "equivalent_wavevectors": 6, "frequency_cm-1": 30, "speed_km_per_s": 3.9, "lifetime_ps": 58, "percent_of_heat": 1.8}, {"branch": 3, "at": "q = (1/19, 1/19, 1/3)", "equivalent_wavevectors": 12, "frequency_cm-1": 39, "speed_km_per_s": 3.7, "lifetime_ps": 28, "percent_of_heat": 1.2}], "heat_capacity_weighted_anharmonic_linewidth_percent_of_frequency": 2.0, "cubic_forces_at_classical_thermal_displacements_percent_of_harmonic": 23, "four_phonon_percent_of_heat_carrying_phonons_scattering": 13, "tunnelling_percent_of_conductivity": 1}, "structure": {"cell": {"a": 4.142, "c": 19.893}, "sites": [["Cu", "3a", 0, 0, 0], ["Ga", "3a", 0, 0, 0.4973], ["Te", "3a", 0, 0, 0.3687], ["Se", "3a", 0, 0, 0.8782]], "relaxed_in": "r²SCAN+rVV10", "starting_structure": "a calculated one from the Alexandria database"}, "ground_state": {"method": "r²SCAN+rVV10", "program": "dft", "energy_above_hull_meV_per_atom": 114, "magnetic_order": "none"}, "notes_on_the_results": {"notes": ["In r²SCAN+rVV10 the crystal has no gap, or one of under 0.1 eV. Heat that electrons carry, which is most of a good metal's, is left out, and so is their scattering of phonons. In our test, InAs, InSb and black phosphorus, whose calculated gaps are under 0.1 eV, came within 13% of their measured conductivities. Cu, TiC and θ-TaN came within 15% of the lattice's part in published calculations that have that scattering, but W was 4 times as high. Al was about 2 to 3.5 times as high as published even without it. TiN, HfN, TaC and NbC, which were checked for their high values, were 4 to 9 times as high as published lattice parts.", "The conductivity would be 16% higher without four-phonon scattering, and 3% lower in the relaxation-time approximation.", "Our own correction for the longest sound waves, which phono3py's mesh samples poorly, gives 11% of the conductivity.", "By the fitted force constants, the lowest optical mode at Γ is 42 cm⁻¹, moving the atoms mostly perpendicular to c, with 29% of its kinetic energy on Ga, 28% on Te, 27% on Se and 16% on Cu; and the lowest mode of the waves that double the cell, at q = (0, 0, 3/2), is 32 cm⁻¹, moving the atoms mostly perpendicular to c, with 65% of its kinetic energy on Te and 35% on Cu. Under 40 cm⁻¹ the fit can be off by tens of cm⁻¹, and can hide a weak instability. A mode can be low because its atoms are heavy, so these shares needn't show which atom is held most loosely.", "A separate calculation of its harmonic spectrum, by frozen waves, found no imaginary mode at its own wavevectors.", "The remaining notes are on the crystal's structure and ground state.", "Another structure of this formula, one from the Materials Project in space group I2_12_12_1, lies 91 meV per atom below the crystal.", "Spin–orbit coupling takes the ground state's density of states at the Fermi level from 0.24 to 0.18 per eV per atom."]}, "run_times": {"this_property": ["Drawing of randomly displaced supercells: 1 s on 4 vCPUs (Intel Xeon).", "r²SCAN+rVV10 single point, 150 runs: from 6 s (16 atoms, 48 k-points) to 86 s (32 atoms, 75 k-points) on 16 vCPUs, summing to 53 min.", "r²SCAN+rVV10 single point, 4 runs (16 atoms, 3×3×3 k-mesh): 17 to 20 s each on 4 vCPUs (Intel Xeon), summing to 71 s.", "phono3py and FourPhonon, phonon Boltzmann transport with three-phonon scattering and randomly sampled four-phonon processes, after a fit of force constants to given forces (4 atoms, 3,249 three-phonon q-points): 2.2 min on 16 vCPUs (Intel Xeon).", "Together these used 15 vCPU-hours."]}}